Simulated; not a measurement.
{"formula": "Zr5Al3", "space_group": "I4/mcm", "property": "a calculation that gave no result", "of": {"calculation": "magnetocrystalline anisotropy", "settings": {"functional": "r2SCAN", "self-consistent": false}}, "method": {"name": "magnetocrystalline anisotropy, for the crystal as relaxed in r²SCAN", "program": "dft"}, "notes": ["The remaining notes are on the crystal's structure and ground state.", "r²SCAN can give a metal moments that are too large, or that the real one lacks, and can choose the wrong order."], "caution": "The crystal's structure or ground state is in some doubt; see the notes after the results.", "structure": {"cell": {"a": 11.116, "c": 5.368}, "sites": [["Zr", "4b", 0, 0.5, 0.25], ["Zr", "16k", 0.0783, 0.2193, 0], ["Al", "4a", 0, 0, 0.25], ["Al", "8h", 0.1636, 0.6636, 0]], "relaxed_in": "r²SCAN", "starting_structure": "a calculated one from the Materials Project"}, "ground_state": {"method": "r²SCAN", "program": "dft", "energy_above_hull_meV_per_atom": 23, "magnetic_order": "ferromagnetic", "kind_of_order_is_decided_in_this_method": false}, "notes_on_the_results": {"notes": ["The anisotropy is not settled, since the spins' response to spin–orbit coupling could not be solved.", "The remaining notes are on the crystal's structure and ground state.", "Learned potentials relaxed some other structures of this formula and put them higher, and DFT didn't calculate them, so one may still be lower.", "The magnetic order is undecided, since the lowest states are too close to rank with confidence."]}, "run_times": {"this_calculation": ["r²SCAN single point with force-theorem magnetic anisotropy, stopped by an error (16 atoms, 192 k-points, spin-polarised): 58 s on 16 vCPUs (Intel Xeon)."]}}